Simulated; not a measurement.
{"formula": "Ca3Fe2W2O12", "space_group": "Pm", "property": "relaxed structure and formation energy", "method": {"name": "r²SCAN+U (U = 2.5 eV on Fe and 3 eV on W)", "program": "dft", "known_error": "On oxides and halides with a U in our tests, it missed measured formation enthalpies by 0.03 eV per atom and volumes by 1% on average. Its competing phases and elements may have used any of our builds. Put on one zero, their energies agreed within 0.13 meV per atom in nine of ten, but about one magnetic run in fifty ended in another state."}, "notes": ["A learned potential took the relaxation's first steps, and DFT finished it. No distortion of lower symmetry was looked for, except any that an order of spins or orbitals brings, so the crystal may be unstable against one.", "The values with spin–orbit coupling rest on a further run, with no atom moved and the spins started along c. All the others leave it out.", "The hull is built from a list of measured and predicted phases of these elements, in the same method. Most of those were relaxed by a learned potential and then loosely by DFT, which in a few left the potential's cell as it was.", "The energies of the metals with a U, and of O₂, F₂ and Cl₂, each have a shift that is fitted to measured formation enthalpies.", "A label such as Ca1 counts that element's sites, in the structure's order.", "The formation energy is relative to fcc Ca, Fe's fitted energy, W's fitted energy and O₂'s fitted energy.", "The relaxed crystal is itself among the listed phases, one from the Materials Project.", "Its gap is called direct or indirect in the zone of the magnetic cell, which is twice as large as the crystal's primitive cell and folds its bands.", "The formation energy isn't corrected for spin–orbit coupling.", "In our tests on oxides, the gap in r²SCAN with a U missed measured ones by 0.5 eV on average, and was about as often too wide as too narrow.", "r²SCAN+U can choose the wrong magnetic order, or give one to a crystal that really has none."], "caution": "Some of these results are doubtful; see the notes after them.", "structure": {"cell": {"a": 5.443, "b": 5.454, "c": 7.653, "beta": 90.16}, "sites": [["Ca", "1a", 0, 0, 0], ["Ca", "1a", 0.0213, 0, 0.4993], ["Ca", "1b", 0.5023, 0.5, 0.5037], ["Fe", "1a", 0.512, 0, 0.2527], ["Fe", "1b", 0.0151, 0.5, 0.7502], ["W", "1a", 0.5166, 0, 0.7613], ["W", "1b", 0.0151, 0.5, 0.2412], ["O", "1a", 0.4263, 0, 0.9959], ["O", "1a", 0.5966, 0, 0.5086], ["O", "1b", 0.0936, 0.5, 0.0087], ["O", "1b", 0.9277, 0.5, 0.4971], ["O", "2c", 0.2618, 0.2554, 0.3051], ["O", "2c", 0.2706, 0.242, 0.7018], ["O", "2c", 0.7675, 0.2366, 0.7911], ["O", "2c", 0.7886, 0.2424, 0.2167]], "relaxed_in": "r²SCAN+U (U = 2.5 eV on Fe and 3 eV on W)", "before_relaxation": {"source": "a calculated one from the Alexandria database", "space_group": "Pm", "cell": {"a": 5.506, "b": 5.529, "c": 7.748, "beta": 90.06}, "sites": [["Ca", "1a", 0, 0, 0], ["Ca", "1a", 0.0236, 0, 0.4984], ["Ca", "1b", 0.503, 0.5, 0.5008], ["Fe", "1a", 0.5146, 0, 0.2485], ["Fe", "1b", 0.017, 0.5, 0.7525], ["W", "1a", 0.5182, 0, 0.7576], ["W", "1b", 0.0168, 0.5, 0.2429], ["O", "1a", 0.4251, 0, 0.9947], ["O", "1a", 0.5999, 0, 0.5066], ["O", "1b", 0.0948, 0.5, 0.0069], ["O", "1b", 0.9275, 0.5, 0.4961], ["O", "2c", 0.264, 0.254, 0.3043], ["O", "2c", 0.2718, 0.2438, 0.6991], ["O", "2c", 0.772, 0.2368, 0.7905], ["O", "2c", 0.7877, 0.241, 0.2145]]}}, "values": {"formation_energy_eV_per_atom": -2.518, "energy_above_hull_meV_per_atom": 70, "band_gap_eV": 2.52, "gap_is_direct": false, "least_direct_gap_eV": 2.56, "density_g_per_cm3": 5.79, "volume_Å3_per_atom": 11.96, "magnetic_order": "antiferromagnetic", "kind_of_order_is_decided_in_this_method": true, "net_moment_μB_per_formula_unit": 0.0, "band_gap_with_spin_orbit_eV": 2.5, "dimensions_of_bonding": 3, "is_polar": true, "nearest_neighbours_Å": {"W–O": 1.83, "Fe–O": 1.99, "Ca–O": 2.31}, "neighbours": {"Ca1 and Ca3": "12 O (5 at 2.32 to 2.42 and 7 at 2.78 to 3.13 Å) [distorted CaO₁₂ cuboctahedron]", "Ca2": "11 O (5 at 2.31 to 2.44 and 6 at 2.77 to 2.93 Å) [1 more O at 3.13 Å]", "Fe1 and Fe2": "6 O at 1.99 to 2.02 Å [FeO₆ octahedron, angles 82 to 95°]", "W1 and W2": "6 O at 1.83 to 2.02 Å [WO₆ octahedron, uneven bonds, angles 85 to 97°]", "O1": "1 W at 1.86 Å, 1 Fe at 2.02 Å (W–O–Fe 151°) and 1 Ca at 2.32 Å", "O2, O4, O7 and O8": "1 W at 1.88 to 2.02 Å, 1 Fe at 1.99 to 2.02 Å (W–O–Fe 153 to 165°) and 3 Ca (1 at 2.31 to 2.42 and 2 at 2.77 to 3.04 Å)", "O3": "1 W at 1.83 Å, 1 Fe at 2.02 Å (W–O–Fe 154°) and 2 Ca at 2.78 Å", "O5": "1 W at 1.95 Å, 1 Fe at 1.99 Å (W–O–Fe 154°) and 2 Ca at 2.41 and 2.42 Å", "O6": "1 W at 1.93 Å, 1 Fe at 2.01 Å (W–O–Fe 156°) and 3 Ca (1 at 2.42, 1 at 2.44 and 1 at 3.02 Å)"}, "shortest_distances_of_other_pairs_Å": {"Ca–W": 3.2, "Ca–Fe": 3.26, "Fe–W": 3.76, "Ca–Ca": 3.78}, "lowest_mixture_of_other_formulas": [{"formula": "CaWO4", "space_group": "I4_1/a", "share_of_atoms": 0.474, "formation_energy_eV_per_atom": -2.815, "structure_is_from": "the Materials Project"}, {"formula": "Fe2O3", "space_group": "R-3c", "share_of_atoms": 0.263, "formation_energy_eV_per_atom": -1.703, "structure_is_from": "the Materials Project"}, {"formula": "Ca3WO6", "space_group": "R-3", "share_of_atoms": 0.263, "formation_energy_eV_per_atom": -3.064, "structure_is_from": "the Materials Project"}], "energy_above_that_mixture_meV_per_atom": 70}, "notes_on_the_results": {"notes": ["Through its 12 O, Ca1 shares faces with 2 Ca, 4 Fe and 4 W, and corners with 12 Ca. Through its 11 O, Ca2 shares faces with 6 Ca, 3 Fe and 3 W, edges with 1 Fe and 1 W, and corners with 2 Ca. Through its 12 O, Ca3 shares faces with 4 Ca, 4 Fe and 4 W, and corners with 12 Ca. Through its 6 O, Fe1 shares faces with 5 Ca, an edge with 1 Ca, and corners with 6 W. Through its 6 O, Fe2 shares faces with 6 Ca, and corners with 6 W. Through its 6 O, W1 shares faces with 5 Ca, an edge with 1 Ca, and corners with 6 Fe. Through its 6 O, W2 shares faces with 6 Ca, and corners with 6 Fe.", "The Ca₃WO₆ in the mixture lies 8 meV per atom below a measured form, which is in space group P2_1/c (COD 1563081).", "Learned potentials relaxed some other structures of this formula and put them higher, and DFT didn't calculate them, so one may still be lower. The nearest is in space group R3m, and is estimated to lie about 20 meV per atom higher.", "Occupations of the d shells' natural orbitals, out of 1 for each spin, with U = 2.5 eV on Fe and 3 eV on W: Fe1, majority 1.00 × 2, 0.99 × 3 and minority 0.24, 0.23, 0.10 × 3; Fe2, majority 1.00 × 2, 0.99 × 3 and minority 0.24, 0.23, 0.10 × 2, 0.09; W1, 0.39 × 2, 0.35, 0.34, 0.33 in both spins; W2, 0.39 × 2, 0.35, 0.34 × 2 in both spins."]}, "run_times": {"relaxation_and_ground_state": ["The learned potential PET-OMat, first guess at the structure, which DFT may not use (19 atoms): 11 s on 4 vCPUs (AMD EPYC).", "r²SCAN+U single point, 7 runs (19 atoms, spin-polarised): from 20 s (32 k-points, light settings) to 25 s (36 k-points) on 4 vCPUs (AMD EPYC), summing to 2.6 min.", "r²SCAN+U single point, 12 runs (spin-polarised): from 14 s (38 atoms, 18 k-points, light settings) to 65 s (38 atoms, 96 k-points) on 16 vCPUs (AMD EPYC), summing to 4.8 min.", "r²SCAN+U relaxation (19 atoms, 36 k-points, spin-polarised, 7 steps): 20 s on 16 vCPUs (AMD EPYC).", "r²SCAN+U single point, 2 runs (19 atoms, 36 k-points): 35 s (light settings) and 2.3 min (spin-polarised) on 4 vCPUs (AMD EPYC).", "r²SCAN+U single point with band energies, 4 runs (38 atoms, spin-polarised): from 29 s (18 k-points, bands at 11 k-points) to 2.6 min (96 k-points, bands at 73 k-points) on 16 vCPUs (AMD EPYC), summing to 6.1 min.", "r²SCAN+U+SOC single point with band energies (38 atoms, 18 k-points, bands at 11 k-points): 57 s on 16 vCPUs (AMD EPYC).", "Together these used 3.6 vCPU-hours."]}}